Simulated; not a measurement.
{"formula": "Co2Pt", "space_group": "I4_1/amd", "property": "magnetocrystalline anisotropy and orbital moments", "method": {"name": "r²SCAN with spin–orbit coupling, in the projected form, by second variation, summed by tetrahedra, without the spins' canting", "program": "dft", "known_error": "On 20 ferromagnetic metals in our tests, given their measured structures and orders, it had the measured easy direction for 16 and the anisotropy constant within a factor of two for 10, but another order can reverse its sign. r²SCAN has no unique form for spins that can tilt. On 60 random magnets with small cells, in the DFT code but with smearing, older PAW data and coarser k-meshes, the spin–orbit part in its multicollinear form, which we trust less, differed from the projected form's by a median of 21%, and had the other sign for 6."}, "notes": ["With so heavy an element, second variation can be a third off a self-consistent result.", "The anisotropy is for 0 K, and includes the dipolar energy. We haven't tested the orbital moments against measurements.", "An element's sites are numbered as they come in the structure.", "The remaining notes are on the crystal's structure and ground state.", "r²SCAN puts the magnetic metals Cr, Fe and Co too low in energy beside many of their compounds, so one that has been made can seem unstable, most of all where that element is among its competing phases.", "r²SCAN can give a metal moments that are too large, or that the real one lacks, and can choose the wrong order."], "structure": {"origin_choice": 2, "cell": {"a": 3.725, "c": 21.702}, "sites": [["Co", "8e", 0, 0.25, 0.1252], ["Co", "8e", 0, 0.25, 0.297], ["Pt", "8e", 0, 0.25, 0.7939]], "relaxed_in": "r²SCAN", "starting_structure": "a calculated one from the Alexandria database"}, "values": {"anisotropy_constant_MJ_per_m3": -6.5, "anisotropy_energy_meV_per_magnetic_atom": -0.76, "easy_plane_at_right_angles_to": "c", "direction_is_clear_of_the_k_point_error": true, "field_that_turns_it_out_of_the_plane_T": 12, "spin_magnetisation_T": 1.31, "orbital_moments_μB": {"spins along c": {"Co1": 0.072, "Co2": 0.069, "Pt": 0.076}, "spins along a": {"Co1": 0.061, "Co2": 0.089, "Pt": 0.085}}}, "ground_state": {"method": "r²SCAN", "program": "dft", "energy_above_hull_meV_per_atom": 29, "magnetic_order": "ferromagnetic"}, "notes_on_the_results": {"notes": ["Spin–orbit coupling is added to the collinear state by second variation. In r²SCAN the spin moments within atomic spheres are Co1 2.09, Co2 2.11, Pt 0.31 μB. The magnetic atoms are taken to be those of Co1 and Co2.", "The spins lie in the plane at right angles to c. Along c they cost 0.76 meV per magnetic atom more, so K = −6.50 MJ/m³, to within about 0.52 from the k-points and how they are summed.", "In meV per magnetic atom, the energy along a less that along c is made of −0.64 from spin–orbit coupling in second variation with smearing, −0.12 from removing the smearing and +0.00 from the dipolar fields between the atoms (without a sample's shape). Half the change in each element's spin–orbit energy is Co −0.03, Pt −0.52. That splits what two elements cause together equally between them, and would add up to the first part if second order were exact.", "Orbital moments are means over a site's atoms, projected on orthogonalised (Löwdin) atomic orbitals, in second variation, and positive where parallel to the atom's spin.", "As a magnet it has no easy axis, and so no magnetic hardness.", "The dipolar part is summed over the spin density of the run without spin–orbit coupling. It leaves out each atom's field on itself, taking an atom to be all the points that lie nearest to it.", "In its projected form, r²SCAN sees the spin density only along the direction that is being tested, so a tilt of the spins away from that direction has no exchange field. Symmetry lets the spins cant when they lie along some of these directions. The projected form leaves out the energy of that canting, which can exceed the whole anisotropy, and reverse its sign.", "The finest k-mesh has 7,776 points. The directions' energies are summed on it by tetrahedra, which have no smearing but converge more slowly with the k-mesh. The density, the spin and orbital moments and the elements' shares have a Gaussian smearing of 0.1 eV. The PAW data and the cutoff, of 627 eV, are the defaults of the DFT code."]}, "run_times": {"this_property": ["r²SCAN single point (12 atoms, 288 k-points, spin-polarised): 85 s on 4 vCPUs (Intel Xeon).", "NumPy and SciPy, dipolar sum over the spin density: 13 s on 4 vCPUs (Intel Xeon).", "r²SCAN single point with force-theorem magnetic anisotropy, continued from the converged state, 2 runs (12 atoms, 288 k-points, spin-polarised): 11 min (2,304-point k-mesh for the non-self-consistent bands) and 29 min (7,776-point k-mesh for the non-self-consistent bands) on 4 vCPUs (Intel Xeon).", "Together these used 2.7 vCPU-hours."]}}